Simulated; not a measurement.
{"formula": "PbSe", "space_group": "Fm-3m", "property": "the electronic and static permittivities, Born charges and optical vibrations at Γ", "method": {"name": "the dielectric response, starting from the crystal as relaxed in PBE+D3", "program": "our DFT code", "run_in": "PBE+D3", "as_run": ["Our DFT code calculated the response to a field and the vibrations at Γ by perturbation theory in PBE+D3, for the relaxed crystal."], "by_quantity": ["birefringence: PBE+D3, of the electrons alone, at long wavelengths; in size", "refractive index: PBE+D3, of the electrons alone, at long wavelengths"], "in_general": "Perturbation theory gives the electronic permittivity and, except in most magnets, the Born charges. Where it can't take the ground state's functional, another stands in. Harmonic vibrations give the ions' part. Against measurements, r²SCAN's electronic permittivity was typically 5% off (HSE06's 2%), at worst 31% high or 66% low, and the top frequency 3%. Across 120 crystals, r²SCAN's static permittivity was typically 4% off below 20, and 21% above. Our DFT code gives the electrons' response and force constants. A repeat uses VASP. Our own scripts take slopes where runs give only forces or Berry phases, impose symmetry and sum rules, find the modes, and apply Gonze and Lee's formulas."}, "notes": ["Our DFT code calculated the response to a field and the vibrations at Γ by perturbation theory in PBE+D3, for the relaxed crystal."], "caution": "Some of these results are doubtful; see the notes after them.", "structure": {"cell": {"a": 6.133}, "sites": [["Pb", "4a", 0, 0, 0], ["Se", "4b", 0.5, 0.5, 0.5]], "relaxed_in": "PBE+D3", "starting_structure": "a measured one from the Crystallography Open Database"}, "values": {"electronic_permittivity": 21.9, "static_permittivity": 145.7, "refractive_index": 4.679, "birefringence": 0, "lowest_optical_vibration_at_Γ_in_cm⁻¹": 53, "highest_vibration_at_Γ_without_the_longitudinal_shift_in_cm⁻¹": 53, "highest_vibration_at_Γ_with_the_longitudinal_shift_in_cm⁻¹": 137}, "notes_on_the_results": {"notes": ["Electronic permittivity ε∞, with the ions held: 21.90. Well below the gap and above the vibrations, the mean gives a refractive index of 4.679. In PBE+D3, whose gaps are usually too narrow, the least direct gap is only 0.31 eV, and spin–orbit coupling is left out, so the index and the figures that follow from it may be far off.", "Born charges in e, as means over directions: Pb +4.84, Se −4.84.", "Static permittivity, with the ions free and the cell held: 146. The ions' part comes from the vibration at 53 cm⁻¹, whose kinetic energy is 72% Se and 28% Pb.", "Optical vibrations at Γ, without the longitudinal shift, in cm⁻¹: 53* (×3). Those marked * are infrared-active. With the field that a long polar wave brings, the highest frequency in any direction is 137 cm⁻¹."], "on_the_method": {"caveats": ["In PBE+D3, whose gaps are usually too narrow, the least direct gap is only 0.31 eV, and spin–orbit coupling is left out, so the index and the figures that follow from it may be far off."]}}, "run_times": {"this_calculation": ["Our DFT code, PBE+D3 DFPT Γ-point phonons, permittivity and Born charges with their ground state (2 atoms, 9×9×9 k-mesh, 12×12×12 non-uniform k-mesh for the field's response in a reduced basis): 22 s on 4 vCPUs (Intel Xeon).", "Our DFT code, PBE+D3 DFPT Γ-point phonons with their ground state (2 atoms, 14×14×14 k-mesh): 15 s on 4 vCPUs (Intel Xeon).", "Together these used 2.5 vCPU-minutes."]}}